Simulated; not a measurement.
{"formula": "Zr6CI14", "space_group": "Cmce", "property": "relaxed structure and formation energy", "method": {"name": "r²SCAN+rVV10", "program": "our DFT code"}, "notes": ["A learned potential took the relaxation's first steps, and DFT finished it. No distortion of lower symmetry was looked for, except any that an order of spins or orbitals brings, so the crystal may be unstable against one.", "The values with spin–orbit coupling rest on a further run, with no atom moved. All the others leave it out. In our tests on six compounds, our DFT code and VASP differed by 0.01 eV per atom on average in the coupling's effect on the formation energy.", "The hull is built from a list of measured and predicted phases of these elements, in the same method. Most of those were relaxed by a learned potential and then loosely by DFT, which in a few left the potential's cell as it was.", "In our tests the cohesive energies of 22 transition metals missed by 0.4 eV per atom on average, and a compound carries its elements' errors in proportion.", "A label such as Zr1 counts that element's sites, in the structure's order.", "Our list of phases has no other structure of this formula, so none was compared."], "caution": "Some of these results are doubtful; see the notes after them.", "values": {"formation_energy_eV_per_atom": -1.147, "energy_above_hull_meV_per_atom": 0, "cohesive_energy_eV_per_atom": 4.19, "band_gap_eV": 0.91, "gap_is_direct": false, "least_direct_gap_eV": 0.96, "density_g_per_cm3": 5.33, "volume_Å3_per_atom": 34.64, "magnetic_order": "none", "formation_energy_with_spin_orbit_eV_per_atom": -1.131, "band_gap_with_spin_orbit_eV": 0.89, "least_direct_gap_with_spin_orbit_eV": 0.93, "dimensions_of_bonding": 3, "is_polar": false, "nearest_neighbours_Å": {"Zr–C": 2.28, "Zr–I": 2.85}, "neighbours": {"Zr1": "1 C at 2.28 Å, 5 I (2 at 2.85, 2 at 2.86 and 1 at 3.54 Å) and 4 Zr (2 at 3.29 and 2 at 3.30 Å) [ZrCI₅ octahedron, uneven bonds, angles 76 to 101°]", "Zr2": "1 C at 2.37 Å, 5 I at 2.86 to 3.17 Å and 4 Zr at 3.29 to 3.37 Å [ZrCI₅ octahedron, uneven bonds, angles 80 to 100°]", "C": "6 Zr (2 at 2.28 and 4 at 2.37 Å)", "I1, I4 and I5": "2 Zr at 2.85 to 2.88 Å (70 to 72° apart)", "I2": "2 Zr at 3.17 Å (133° apart)", "I3": "3 Zr (2 at 2.92 and 1 at 3.54 Å, the nearest two 70° apart)"}, "lowest_mixture_of_other_formulas": [{"formula": "ZrI3", "space_group": "Pmmn", "share_of_atoms": 0.635, "formation_energy_eV_per_atom": -1.113, "structure_is_from": "the Materials Project"}, {"formula": "Zr6CI12", "space_group": "R-3", "share_of_atoms": 0.302, "formation_energy_eV_per_atom": -1.11, "structure_is_from": "the Materials Project"}, {"formula": "ZrC", "space_group": "Fm-3m", "share_of_atoms": 0.064, "formation_energy_eV_per_atom": -1.034, "structure_is_from": "the Materials Project"}], "energy_above_that_mixture_meV_per_atom": -40}, "structure": {"cell": {"a": 15.774, "b": 14.315, "c": 12.886}, "sites": [["Zr", "8f", 0, 0.1336, 0.0966], ["Zr", "16g", 0.1067, 0.0636, 0.8909], ["C", "4a", 0, 0, 0], ["I", "8d", 0.2536, 0, 0], ["I", "8e", 0.25, 0.3475, 0.25], ["I", "8f", 0, 0.1522, 0.7338], ["I", "16g", 0.1248, 0.0909, 0.2498], ["I", "16g", 0.1252, 0.2425, 0.991]], "relaxed_in": "r²SCAN+rVV10", "before_relaxation": {"source": "a calculated one from the Materials Project", "space_group": "Cmce", "cell": {"a": 15.943, "b": 14.741, "c": 13.091}, "sites": [["Zr", "8f", 0, 0.1299, 0.0938], ["Zr", "16g", 0.1058, 0.0614, 0.8917], ["C", "4a", 0, 0, 0], ["I", "8d", 0.2512, 0, 0], ["I", "8e", 0.25, 0.3535, 0.25], ["I", "8f", 0, 0.1489, 0.7391], ["I", "16g", 0.1234, 0.0903, 0.246], ["I", "16g", 0.1243, 0.2362, 0.9907]]}}, "notes_on_the_results": {"notes": ["Through its 1 C and 5 I, each Zr shares edges with 4 Zr, and corners with 3 Zr (Zr–C/I–Zr 133 to 180°).", "The strongest bonds, judged by their lengths, form a three-dimensional network, which would be layers without the Zr–I bonds of 3.54 Å or more.", "The formation energy is relative to ω-Zr (lower in r²SCAN+rVV10 than its usual form), graphite and solid I₂.", "The relaxed crystal is itself among the listed phases, one from the Materials Project, and the Materials Project or the COD lists a sample in its space group.", "No lower state came from starting with parallel or opposed spins.", "The band gap is indirect, from Γ to the zone-boundary point k = (1, 0, 0). The least direct gap lies at the zone-boundary point k = (1, 0, 0). Here k is in the reciprocal axes of the conventional cell.", "At its size, the gap in r²SCAN+rVV10 is typically 20 to 40% too narrow, by our tests, and can be under half the real one."], "on_the_method": {"known_error": "On compounds with a large volume per atom in our tests, it missed measured formation enthalpies by 0.06 eV per atom and volumes by 1.7% on average. Its competing phases and elements may have used any of our builds. Put on one zero, their energies agreed within 0.13 meV per atom in nine of ten, but about one magnetic run in fifty ended in another state."}}, "run_times": {"relaxation_and_ground_state": ["The learned potential PET-MAD, first guess at the structure, which DFT may not use (42 atoms): 16 s on 4 vCPUs (AMD EPYC).", "Our DFT code, r²SCAN+rVV10 single point, 5 runs (42 atoms): from 9 s (8 k-points, light settings) to 59 s (8 k-points, spin-polarised, light settings) on 16 vCPUs (Intel Xeon), summing to 2.9 min.", "Our DFT code, r²SCAN+rVV10 relaxation (42 atoms, 16 k-points, 8 steps): 58 s on 16 vCPUs (Intel Xeon).", "Our DFT code, r²SCAN+rVV10 single point with band energies, 2 runs (42 atoms, 16 k-points): 21 s (bands at 8 k-points) and 57 s (bands at 34 k-points) on 16 vCPUs (Intel Xeon).", "Our DFT code, r²SCAN+rVV10+SOC single point with band energies (42 atoms, 8 k-points, bands at 11 k-points): 2.5 min on 16 vCPUs (Intel Xeon).", "Together these used 2.1 vCPU-hours."]}}